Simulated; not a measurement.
{"material": "amorphous Be₀.₈Al₀.₂O₁.₁ on Si", "family": "amorphous insulators on silicon, germanium and other cubic channels", "design": {"channel": "Si", "host": "Be", "guest": "Al", "share": 0.2, "nitrogen": 0}, "what": "one cell of amorphous Be₀.₈Al₀.₂O₁.₁", "formula": "Al14Be56O77", "method": "Quenched from the melt with the learned potential PET-MAD, which also gave the vibrations, and relaxed with its cell in r²SCAN (our DFT code). The gap with vibrations is from one snapshot, so its difference from the gap at rest is noisy. A gap is at Γ. It passes over one filled level for every 20 anions, and up to as many empty ones that are spread over fewer than ten atoms. The optical permittivity is from r²SCAN in VASP.", "check_against_measurements": {"summary": "This method failed its check, against internal photoemission from one group on 12 channels and photoemission from seven groups on silicon. Between channels, a change in the insulator's conduction edge over the channel's valence edge was 0.68 eV off (root mean square), where 0.5 was allowed and predicting no change gives 0.70. A change of insulator was 0.69 eV off for electrons, against 0.64, and 0.87 for holes, against 0.92. Without silica, both were about twice as far off as predicting no change. Against internal photoemission, the conduction edges of insulators other than silica lay 0.5 eV too low on silicon, on average, and 0.5 eV too high on germanium. Barriers for holes were 0.7 eV too high on average, and Al₂O₃'s and HfO₂'s on silicon 0.9 to 2.3 eV too high. Nine of the alloy channels weren't compared, SiGe among them. The channel's gap, which the barrier for electrons subtracts, is unchecked, as are the density, the permittivity and the bonds.", "properties": {}}, "caveats": ["By our own rule, a cell is partly crystallised if its cations' strongest Bragg peak is over half a perfect crystal's. Glassy ones have 0.15 to 0.4 of it, and some lie between.", "The hybrid's gaps of these glasses can miss those of real films by about 2 eV either way. Silica's is 9.9 eV against a measured 8.9 (Afanas'ev and Stesmans, 2000)."], "quench_ps": 15.0, "partly_crystallised": false, "density_g_cm3": 2.443, "optical_permittivity_zz": 2.61, "gap_ev": {"r2scan": 5.051, "hse06": 6.194, "dielectric_dependent_pbe0": 8.259, "dielectric_dependent_pbe0_with_vibrations": 7.818}, "cations": {"Al": {"anions_around": 4.214, "median_bond_angstrom": 1.777}, "Be": {"anions_around": 3.357, "median_bond_angstrom": 1.58}}, "largest_force_left_ev_angstrom": 0.042, "structure_from_learned_potential": {"lattice_angstrom": [[11.295, 0.0, 0.0], [0.0, 11.295, 0.0], [0.0, 0.0, 11.295]], "sites_fractional": [["O", 0.4791, 0.8969, 0.5224], ["O", 0.3308, 0.1359, 0.6639], ["Be", 0.534, 0.7921, 0.0222], ["O", 0.7834, 0.0577, 0.234], ["Be", 0.5764, 0.9835, 0.5574], ["O", 0.2843, 0.3157, 0.8734], ["O", 0.0174, 0.5639, 0.5697], ["O", 0.4572, 0.5017, 0.44], ["Be", 0.1206, 0.4023, 0.2535], ["O", 0.8736, 0.4139, 0.6661], ["Be", 0.6111, 0.8821, 0.8037], ["Be", 0.5056, 0.7588, 0.4864], ["O", 0.8432, 0.9963, 0.0143], ["Be", 0.9193, 0.445, 0.3616], ["O", 0.9291, 0.013, 0.7121], ["Be", 0.7843, 0.5562, 0.3047], ["Be", 0.1874, 0.9872, 0.9483], ["O", 0.7083, 0.9877, 0.6074], ["O", 0.2366, 0.5134, 0.5261], ["O", 0.3361, 0.5213, 0.7481], ["Al", 0.23, 0.4576, 0.8427], ["Be", 0.3177, 0.4962, 0.4173], ["Al", 0.5197, 0.405, 0.5474], ["Be", 0.3806, 0.1887, 0.1401], ["O", 0.8588, 0.4619, 0.234], ["Be", 0.511, 0.8399, 0.2672], ["O", 0.0843, 0.4395, 0.7937], ["Be", 0.4444, 0.8164, 0.6539], ["O", 0.0401, 0.3108, 0.1853], ["O", 0.4263, 0.2705, 0.4707], ["O", 0.4399, 0.5104, 0.1306], ["Be", 0.7925, 0.3081, 0.7071], ["Be", 0.665, 0.0242, 0.2925], ["O", 0.0652, 0.1631, 0.3751], ["Be", 0.1025, 0.4695, 0.5085], ["Be", 0.1283, 0.5938, 0.3034], ["O", 0.8291, 0.7911, 0.4327], ["Be", 0.3419, 0.275, 0.3606], ["Be", 0.9453, 0.8433, 0.4778], ["Al", 0.9976, 0.1152, 0.8079], ["O", 0.1733, 0.8285, 0.8877], ["O", 0.1107, 0.2003, 0.7451], ["O", 0.7004, 0.3038, 0.8127], ["Be", 0.1273, 0.8189, 0.3776], ["O", 0.8317, 0.5459, 0.4349], ["Be", 0.0122, 0.2657, 0.4531], ["O", 0.1842, 0.7024, 0.7093], ["Be", 0.8026, 0.2841, 0.9002], ["Be", 0.663, 0.5846, 0.1781], ["O", 0.4956, 0.3128, 0.6765], ["Be", 0.7994, 0.9633, 0.7075], ["Be", 0.8344, 0.6222, 0.7595], ["Be", 0.775, 0.6735, 0.4904], ["Be", 0.0263, 0.9331, 0.6595], ["Be", 0.014, 0.5282, 0.8755], ["O", 0.3549, 0.1756, 0.2711], ["O", 0.5724, 0.1114, 0.3395], ["O", 0.0685, 0.7247, 0.0802], ["O", 0.5567, 0.517, 0.6642], ["O", 0.1566, 0.9609, 0.6766], ["O", 0.0649, 0.4752, 0.3617], ["O", 0.4656, 0.83, 0.1299], ["O", 0.5195, 0.9635, 0.88], ["O", 0.6347, 0.5235, 0.3014], ["Be", 0.2473, 0.0422, 0.6052], ["O", 0.8899, 0.318, 0.4161], ["O", 0.4017, 0.3014, 0.0755], ["Be", 0.4136, 0.3199, 0.9358], ["Be", 0.6345, 0.3874, 0.3087], ["O", 0.4818, 0.4431, 0.9025], ["Al", 0.6394, 0.6501, 0.6671], ["Al", 0.0166, 0.3351, 0.7009], ["Be", 0.2207, 0.8589, 0.7462], ["Be", 0.9731, 0.0386, 0.0383], ["Be", 0.5536, 0.2038, 0.4413], ["O", 0.2487, 0.0331, 0.4692], ["O", 0.6419, 0.8892, 0.2868], ["O", 0.5553, 0.1237, 0.5642], ["O", 0.7578, 0.6709, 0.2249], ["Al", 0.3071, 0.5027, 0.2025], ["O", 0.2786, 0.6032, 0.3209], ["O", 0.9072, 0.8597, 0.2136], ["Al", 0.2591, 0.1821, 0.7949], ["O", 0.0684, 0.7165, 0.3092], ["O", 0.1566, 0.5167, 0.1638], ["O", 0.0015, 0.074, 0.1661], ["Al", 0.2955, 0.6117, 0.629], ["Al", 0.6631, 0.6598, 0.9507], ["O", 0.7154, 0.6229, 0.8158], ["Be", 0.1512, 0.8143, 0.0253], ["Be", 0.7686, 0.8997, 0.9499], ["O", 0.4917, 0.212, 0.8806], ["O", 0.8119, 0.3047, 0.038], ["O", 0.6404, 0.3293, 0.4402], ["O", 0.9828, 0.4997, 0.0074], ["O", 0.6091, 0.3285, 0.1874], ["O", 0.4759, 0.7253, 0.3488], ["O", 0.0592, 0.0466, 0.9348], ["O", 0.5714, 0.7879, 0.7136], ["Be", 0.4371, 0.2026, 0.6058], ["Be", 0.446, 0.0809, 0.3043], ["O", 0.2889, 0.0511, 0.8807], ["O", 0.6785, 0.8076, 0.005], ["Be", 0.1188, 0.0429, 0.4188], ["O", 0.9618, 0.6379, 0.8033], ["O", 0.4026, 0.7059, 0.5759], ["Be", 0.3384, 0.7158, 0.3632], ["Al", 0.0301, 0.6791, 0.6663], ["O", 0.4227, 0.0699, 0.0857], ["O", 0.6257, 0.6748, 0.4984], ["Be", 0.551, 0.5976, 0.393], ["Be", 0.0069, 0.7648, 0.1966], ["Be", 0.7602, 0.0635, 0.0988], ["Be", 0.4682, 0.481, 0.7686], ["Be", 0.0933, 0.5842, 0.0525], ["O", 0.7448, 0.9103, 0.818], ["Be", 0.4948, 0.3813, 0.1317], ["O", 0.7706, 0.2241, 0.5984], ["Al", 0.5279, 0.0944, 0.9707], ["Al", 0.7774, 0.8085, 0.2858], ["O", 0.2785, 0.3877, 0.3118], ["Be", 0.3331, 0.9304, 0.4252], ["Al", 0.3583, 0.9396, 0.1419], ["Be", 0.5014, 0.5451, 0.0033], ["Be", 0.6888, 0.1217, 0.6015], ["Be", 0.5673, 0.288, 0.7948], ["Be", 0.9072, 0.9949, 0.224], ["O", 0.9839, 0.8147, 0.6081], ["O", 0.6563, 0.1357, 0.0499], ["O", 0.0438, 0.924, 0.4168], ["O", 0.9075, 0.2452, 0.8154], ["O", 0.2186, 0.9231, 0.0783], ["O", 0.2594, 0.816, 0.4016], ["Be", 0.7764, 0.2973, 0.4834], ["O", 0.6488, 0.546, 0.0525], ["O", 0.5048, 0.6782, 0.9535], ["Al", 0.923, 0.3958, 0.1096], ["O", 0.1817, 0.5849, 0.9302], ["Be", 0.1824, 0.6971, 0.8525], ["Be", 0.0348, 0.1836, 0.2403], ["O", 0.4024, 0.9511, 0.2969], ["O", 0.8026, 0.64, 0.6268], ["Be", 0.6908, 0.265, 0.0967], ["Be", 0.8819, 0.5229, 0.572], ["O", 0.3558, 0.8753, 0.7393], ["O", 0.0743, 0.3342, 0.5535], ["Be", 0.389, 0.9684, 0.8283]]}, "structure_after_r2scan": {"lattice_angstrom": [[11.139, 0.057, -0.023], [0.057, 11.387, -0.009], [-0.023, -0.009, 11.33]], "sites_fractional": [["O", 0.4755, 0.898, 0.5209], ["O", 0.3331, 0.1342, 0.6649], ["Be", 0.5322, 0.7877, 0.0247], ["O", 0.7835, 0.0601, 0.2359], ["Be", 0.5725, 0.9849, 0.5581], ["O", 0.2836, 0.3157, 0.8733], ["O", 0.018, 0.562, 0.5708], ["O", 0.4595, 0.5025, 0.4402], ["Be", 0.1213, 0.4033, 0.2532], ["O", 0.8718, 0.41, 0.6611], ["Be", 0.6129, 0.8813, 0.8041], ["Be", 0.5048, 0.7592, 0.4877], ["O", 0.841, 0.9954, 0.0173], ["Be", 0.9197, 0.4436, 0.3614], ["O", 0.9286, 0.014, 0.7122], ["Be", 0.7849, 0.5575, 0.3062], ["Be", 0.1876, 0.0011, 0.9561], ["O", 0.7055, 0.9856, 0.6111], ["O", 0.239, 0.514, 0.5239], ["O", 0.3359, 0.5192, 0.7464], ["Al", 0.2304, 0.457, 0.8419], ["Be", 0.3199, 0.4974, 0.4153], ["Al", 0.5208, 0.4056, 0.5478], ["Be", 0.38, 0.1873, 0.14], ["O", 0.8584, 0.4621, 0.2343], ["Be", 0.5104, 0.8406, 0.2677], ["O", 0.0827, 0.4376, 0.7936], ["Be", 0.4433, 0.8142, 0.6579], ["O", 0.0414, 0.3113, 0.1856], ["O", 0.4242, 0.2717, 0.4691], ["O", 0.4392, 0.5076, 0.1276], ["Be", 0.7945, 0.3038, 0.7069], ["Be", 0.6639, 0.0252, 0.2932], ["O", 0.0679, 0.1631, 0.3746], ["Be", 0.1042, 0.4695, 0.5081], ["Be", 0.1263, 0.5944, 0.3039], ["O", 0.829, 0.7898, 0.432], ["Be", 0.3394, 0.2754, 0.3586], ["Be", 0.9441, 0.8449, 0.4779], ["Al", 0.9981, 0.1167, 0.8057], ["O", 0.1698, 0.8225, 0.8843], ["O", 0.1116, 0.2002, 0.7427], ["O", 0.6993, 0.3034, 0.8112], ["Be", 0.1262, 0.8198, 0.3783], ["O", 0.8313, 0.5452, 0.4361], ["Be", 0.0158, 0.2659, 0.4524], ["O", 0.1841, 0.6997, 0.707], ["Be", 0.8024, 0.2855, 0.8996], ["Be", 0.6664, 0.5827, 0.1768], ["O", 0.4932, 0.314, 0.6753], ["Be", 0.7998, 0.9606, 0.7095], ["Be", 0.8348, 0.6278, 0.7609], ["Be", 0.7757, 0.674, 0.4909], ["Be", 0.0261, 0.9329, 0.6599], ["Be", 0.0144, 0.5281, 0.8754], ["O", 0.3496, 0.1753, 0.2699], ["O", 0.5693, 0.1118, 0.3398], ["O", 0.0701, 0.7263, 0.0802], ["O", 0.5588, 0.5156, 0.664], ["O", 0.1571, 0.9606, 0.6779], ["O", 0.065, 0.4758, 0.3618], ["O", 0.4624, 0.8279, 0.1309], ["O", 0.5223, 0.9669, 0.8779], ["O", 0.6349, 0.5244, 0.3006], ["Be", 0.2489, 0.0404, 0.6075], ["O", 0.8913, 0.3174, 0.415], ["O", 0.4044, 0.2979, 0.0747], ["Be", 0.4142, 0.3189, 0.9354], ["Be", 0.636, 0.389, 0.3101], ["O", 0.4826, 0.4408, 0.9016], ["Al", 0.6386, 0.6495, 0.667], ["Al", 0.0182, 0.3348, 0.6983], ["Be", 0.2195, 0.8596, 0.7511], ["Be", 0.971, 0.0413, 0.0391], ["Be", 0.5533, 0.2052, 0.4406], ["O", 0.2509, 0.0312, 0.472], ["O", 0.6421, 0.891, 0.2857], ["O", 0.5551, 0.1248, 0.5626], ["O", 0.7591, 0.6708, 0.2256], ["Al", 0.3066, 0.5047, 0.2012], ["O", 0.2794, 0.604, 0.3196], ["O", 0.9076, 0.8615, 0.2137], ["Al", 0.2615, 0.1835, 0.7946], ["O", 0.067, 0.7175, 0.3104], ["O", 0.1538, 0.5186, 0.164], ["O", 0.0026, 0.0753, 0.1664], ["Al", 0.2966, 0.6106, 0.6284], ["Al", 0.6638, 0.6587, 0.9513], ["O", 0.7149, 0.6228, 0.8162], ["Be", 0.1497, 0.8158, 0.0199], ["Be", 0.7684, 0.898, 0.9524], ["O", 0.4901, 0.2106, 0.8779], ["O", 0.8125, 0.3049, 0.0373], ["O", 0.6416, 0.3301, 0.4413], ["O", 0.98, 0.5014, 0.0071], ["O", 0.6109, 0.3297, 0.1894], ["O", 0.4766, 0.7264, 0.3494], ["O", 0.0576, 0.0528, 0.9362], ["O", 0.5726, 0.7878, 0.7143], ["Be", 0.4354, 0.2043, 0.6042], ["Be", 0.4408, 0.0806, 0.3071], ["O", 0.2887, 0.0535, 0.8812], ["O", 0.6774, 0.8056, 0.005], ["Be", 0.1203, 0.0428, 0.4195], ["O", 0.9641, 0.639, 0.8027], ["O", 0.4036, 0.7063, 0.5785], ["Be", 0.3379, 0.7163, 0.3608], ["Al", 0.029, 0.6791, 0.6638], ["O", 0.4216, 0.0687, 0.0853], ["O", 0.626, 0.6752, 0.4995], ["Be", 0.5521, 0.5983, 0.3933], ["Be", 0.0077, 0.7662, 0.1963], ["Be", 0.7585, 0.0645, 0.1014], ["Be", 0.4695, 0.4782, 0.7674], ["Be", 0.0918, 0.5857, 0.052], ["O", 0.749, 0.9053, 0.8197], ["Be", 0.4943, 0.3796, 0.132], ["O", 0.7741, 0.2191, 0.5977], ["Al", 0.5268, 0.0953, 0.9701], ["Al", 0.778, 0.8079, 0.285], ["O", 0.2797, 0.3896, 0.3087], ["Be", 0.3371, 0.9277, 0.4298], ["Al", 0.3567, 0.9404, 0.142], ["Be", 0.5021, 0.5423, 0.0017], ["Be", 0.6898, 0.1193, 0.601], ["Be", 0.5655, 0.2863, 0.793], ["Be", 0.9089, 0.9958, 0.2256], ["O", 0.9827, 0.8156, 0.608], ["O", 0.6548, 0.1382, 0.0513], ["O", 0.0422, 0.926, 0.4165], ["O", 0.907, 0.2459, 0.8133], ["O", 0.2162, 0.9252, 0.0746], ["O", 0.2596, 0.8157, 0.4029], ["Be", 0.7787, 0.2964, 0.4856], ["O", 0.6518, 0.545, 0.0516], ["O", 0.5032, 0.6756, 0.9546], ["Al", 0.9226, 0.3973, 0.1091], ["O", 0.1798, 0.5829, 0.9287], ["Be", 0.1791, 0.6933, 0.8493], ["Be", 0.0367, 0.1846, 0.2401], ["O", 0.4007, 0.9515, 0.2966], ["O", 0.8042, 0.6407, 0.6277], ["Be", 0.6913, 0.2651, 0.0979], ["Be", 0.8818, 0.5209, 0.5729], ["O", 0.356, 0.8752, 0.7431], ["O", 0.0785, 0.3346, 0.5521], ["Be", 0.3897, 0.9699, 0.829]]}, "run_times": ["r²SCAN and HSE06 on the channel's crystal in our DFT code (8 atoms): 26 s on 16 vCPUs (Intel Xeon).", "melt, quench and vibrations of the glass with PET-MAD, 6 runs (147 atoms): 2,526 to 6,368 s each on 4 vCPUs (AMD EPYC).", "r²SCAN relaxation of the glass in our DFT code, 6 runs (147 atoms): 114 to 233 s each on 16 vCPUs (AMD EPYC).", "levels of the glass in our DFT code, once with HSE06 and twice with dielectric-dependent PBE0, 6 runs (147 atoms): 139 to 283 s each on 16 vCPUs (AMD EPYC, Intel Xeon).", "melt and quench of the insulator on the channel with PET-MAD, 10 runs (272 atoms): 1,223 to 3,339 s each on 16 vCPUs (AMD EPYC, Intel Xeon).", "r²SCAN relaxation of the stack in our DFT code, 10 runs (272 atoms): 116 to 390 s each on 16 vCPUs (AMD EPYC, Intel Xeon)."]}